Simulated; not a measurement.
{"formula": "Ca2Cu3AgAs4", "space_group": "P-4m2", "property": "optical response and colour of a metal", "method": {"name": "r²SCAN", "program": "dft", "known_error": "In our tests on 21 metals, its reflectance near 633 nm missed the measured one by 4 percentage points in the median, but by 19 to 28 in copper, TiN and AuAl₂, and in an earlier test by 38 in VN."}, "notes": ["The spectrum is that of independent particles, without local fields or spin–orbit coupling. The free electrons' damping isn't calculated, but taken as 0.1 eV. The transitions between bands are smeared by 0.1 eV, and their lifetimes, which would smooth peaks and dips, are left out.", "A reflectance is a flat surface's at normal incidence, and the colour is that of its mirror reflection in daylight. They and ε are means over polarisations. The film is free-standing and has that mean ε, and the sunlight is AM1.5G. The sphere is far smaller than the wavelength, and a value for a range is a mean over photon energy. The dip is the lowest clear local minimum from 390 to 750 nm, and its place is only rough.", "r²SCAN puts the filled d bands of Cu too high, so any transitions from them begin too low, in a true metal by some tenths of an eV.", "The lowest plasmon is taken as the first energy at which ε₁ rises through zero with an ε₂ under 2, or under 5 if that zero is sharp. The strongest peak of energy loss can lie far higher. Over 8 eV ε₁ often grazes zero, so the plasmon can be many eV wide, and another zero could have counted. Its energy hasn't been tested against measurement."], "values": {"unscreened_plasma_energy_of_free_electrons_eV": 4.25, "least_unscreened_plasma_energy_over_polarisations_eV": 2.29, "polarisation_of_plasmon_and_onset": "across c", "lowest_plasmon_eV": 14.8, "interband_onset_eV": null, "reflectance_percent": {"450 nm": 39, "550 nm": 39, "633 nm": 34, "650 nm": 37}, "permittivity_at_633_nm": {"ε1": 7.7, "ε2": 5.3}, "dip_in_reflectance": {"wavelength_nm": 620, "reflectance_percent": 33}, "interband_ε2": {"0.5 eV": 44, "0.75 eV": 28, "1 eV": 15, "1.25 eV": 9.4, "1.5 eV": 6.5, "2 eV": 5.7, "3 eV": 11, "5 eV": 7.4}, "colour_CIELAB": {"L*": 68, "a*": -4, "b*": -1, "C*": 4}, "sunlight_absorbed_by_an_opaque_piece_percent": 49, "daylight_through_a_10_nm_film_percent": 35, "width_of_hyperbolic_range_eV": 0.74, "absorption_of_a_small_sphere_in_water_um2_per_um3": {"400 to 700 nm": 17, "700 to 1350 nm": 7.7}, "mean_interband_ε2_from_800_to_2500_nm": 19}, "structure": {"cell": {"a": 4.204, "c": 10.44}, "sites": [["Ca", "2g", 0, 0.5, 0.2482], ["Cu", "1a", 0, 0, 0], ["Cu", "2g", 0, 0.5, 0.6267], ["Ag", "1b", 0.5, 0.5, 0], ["As", "1c", 0.5, 0.5, 0.5], ["As", "1d", 0, 0, 0.5], ["As", "2g", 0, 0.5, 0.8522]], "relaxed_in": "r²SCAN", "starting_structure": "a calculated one from the Alexandria database"}, "ground_state": {"method": "r²SCAN", "program": "dft", "energy_above_hull_meV_per_atom": 48, "magnetic_order": "none"}, "notes_on_the_results": {"notes": ["The free electrons' plasma energy is 4.25 eV (4.9 across c and 2.3 along c). The plasmon is given for light polarised across c, where the crystal conducts best. That polarisation's ε₁ first rises through zero at 1.94 eV, but with an ε₂ of 4.9 that is too damped to count as a plasmon. With such a loss a zero counts only if its width is under a fifth of its energy, and this one's width is 0.48 eV. The lowest zero that is sharp, or has little loss, is the plasmon at 14.80 eV.", "Up to 8 eV, the mean ε₂ of the transitions between bands has a local peak of 15 at 2.4 eV. For light polarised across c, the ε₂ of the transitions between bands is already over 1 at 0.3 eV, the lowest energy that is looked at, so no onset is given. A clear window, in which it stays under 1 just above the plasmon, is looked for only where the plasmon lies under 5 eV.", "At 633 nm, by axis, ε is 0.35 + 5.0i across c and 22 + 6.0i along c. Depending on the polarisation, it reflects 29% across c and 43% along c, a contrast of 14 points.", "Between 0.5 and 5 eV, a small sphere of it in water absorbs with its most prominent peak at 1.81 eV, where its cross-section for each volume is 26 μm² per μm³ and ε is −2.9 + 5.0i for the polarisation that absorbs most. By 5 eV that cross-section has risen further, to 67. The sphere's plasmon needs ε₁ near −3.5 and a small ε₂.", "From 0.95 eV to 1.69 eV the crystal is hyperbolic: ε₁ is negative for one polarisation and positive for another, and in both larger in size than ε₂. The loss matters least at 1.32 eV, where ε is −17 + 12i across c and 13 + 3.6i along c. Its lower end is set by the positive ε₁, and just beyond it ε is 4.8 + 4.9i along c. Its upper end is set by the negative ε₁, and just beyond it ε is −5.6 + 5.6i across c."]}, "run_times": {"this_property": ["r²SCAN single point with independent-particle optics (10 atoms, 300 k-points, 75-point k-mesh for the optics, 145 bands, k·p interpolation between the k-points): 53 s on 4 vCPUs (AMD EPYC)."]}}